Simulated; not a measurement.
{"formula": "NaBi2FeO6", "space_group": "R3", "property": "band gap and magnetic moments under pressure", "method": {"name": "r²SCAN+U (U = 2.5 eV on Fe), from cells of slightly less and more volume with the shape and atoms relaxed, at 0 K", "program": "dft", "known_error": "In our tests of r²SCAN on nine mostly stiff crystals without moments, the gap's dE/d ln V was on average 1.0 eV from the measured one and its dE/dP 7 meV per GPa, though a soft crystal's error per GPa can be many times that, and those tests say nothing of a magnet's slopes."}, "notes": ["The slopes leave out spin–orbit coupling, which can change them.", "The remaining notes are on the crystal's structure and ground state.", "In our tests on oxides, the gap in r²SCAN with a U missed measured ones by 0.5 eV on average, and was about as often too wide as too narrow.", "r²SCAN+U can choose the wrong magnetic order, or give one to a crystal that really has none."], "caution": "Some of these results are doubtful; see the notes after them.", "structure": {"cell": {"a": 5.513, "c": 15.375}, "sites": [["Na", "3a", 0, 0, 0], ["Bi", "3a", 0, 0, 0.2116], ["Bi", "3a", 0, 0, 0.7246], ["Fe", "3a", 0, 0, 0.5183], ["O", "9b", 0.0085, 0.3866, 0.7901], ["O", "9b", 0.0633, 0.7002, 0.2749]], "relaxed_in": "r²SCAN+U (U = 2.5 eV on Fe)", "starting_structure": "a calculated one from the Alexandria database"}, "values": {"gap_slope_with_pressure_meV_per_GPa": 0.9, "gap_slope_with_log_volume_eV": -0.09, "least_direct_gap_slope_with_log_volume_eV": -0.6, "log_moment_slope_with_log_volume": 0.02, "hydrostatic_bulk_modulus_GPa": 104}, "ground_state": {"method": "r²SCAN+U", "program": "dft", "energy_above_hull_meV_per_atom": 27, "band_gap_eV": 0.97, "band_gap_with_spin_orbit_eV": 0.93, "magnetic_order": "antiferromagnetic"}, "notes_on_the_results": {"notes": ["With 2% less and more volume (steps of 0.02 in ln V), and the shape and atoms relaxed, in the same magnetic order, the pressure changes by +2.17 and −2.01 GPa, which is a bulk modulus of 104 GPa. Each 1% of volume changes a by 0.21% and c by 0.58%.", "The r²SCAN+U gap changes by +2 meV when squeezed and by −2 meV when stretched, so dE/d ln V is −0.09 eV and dE/dP is 0.9 meV per GPa.", "The least direct gap changes by +11 meV when squeezed and by −13 meV when stretched, so its dE/d ln V is −0.60 eV and its dE/dP is 5.7 meV per GPa.", "The integral of the spin density's size, which is 0.50 μB per atom, changes by −0.04% when squeezed and by +0.03% when stretched, so d ln m/d ln V is 0.02.", "A slope of under 1 eV in the volume is within the method's error, so even its sign is unsure."]}, "run_times": {"this_property": ["r²SCAN+U relaxation in a fixed cell, 9 runs (20 atoms, 144 k-points, spin-polarised): from 49 s (6 steps) to 3.6 min (7 steps) on 16 vCPUs, summing to 13 min.", "r²SCAN+U single point with band energies, 3 runs (20 atoms, 144 k-points, bands at 65 k-points, spin-polarised): 52 s to 3.2 min each on 16 vCPUs (Intel Xeon), summing to 5.6 min.", "Together these used 4.9 vCPU-hours."]}}